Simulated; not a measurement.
{"formula": "Sr3Ni2Sn3", "space_group": "C2/m", "property": "optical response and colour of a metal", "method": {"name": "r²SCAN", "program": "dft", "known_error": "In our tests on 21 metals, its reflectance near 633 nm missed the measured one by 4 percentage points in the median, but by 19 to 28 in copper, TiN and AuAl₂, and in an earlier test by 38 in VN."}, "notes": ["The spectrum is that of independent particles, without local fields or spin–orbit coupling. The free electrons' damping isn't calculated, but taken as 0.1 eV. The transitions between bands are smeared by 0.1 eV, and their lifetimes, which would smooth peaks and dips, are left out.", "A reflectance is a flat surface's at normal incidence, and the colour is that of its mirror reflection in daylight. They and ε are means over polarisations. The film is free-standing and has that mean ε, and the sunlight is AM1.5G. The sphere is far smaller than the wavelength, and a value for a range is a mean over photon energy.", "The lowest plasmon is taken as the first energy at which ε₁ rises through zero with an ε₂ under 2, or under 5 if that zero is sharp. The strongest peak of energy loss can lie far higher. Over 8 eV ε₁ often grazes zero, so the plasmon can be many eV wide, and another zero could have counted. Its energy hasn't been tested against measurement."], "values": {"unscreened_plasma_energy_of_free_electrons_eV": 3.04, "least_unscreened_plasma_energy_over_polarisations_eV": 2.05, "polarisation_of_plasmon_and_onset": "in the direction in which the crystal conducts best", "lowest_plasmon_eV": 11.69, "interband_onset_eV": null, "reflectance_percent": {"450 nm": 40, "550 nm": 48, "633 nm": 56, "650 nm": 56}, "permittivity_at_633_nm": {"ε1": -5.1, "ε2": 11}, "interband_ε2": {"0.5 eV": 67, "0.75 eV": 40, "1 eV": 28, "1.25 eV": 24, "1.5 eV": 16, "2 eV": 11, "3 eV": 7.3, "5 eV": 5.5}, "plasmonic_quality_−ε1/ε2_at_633_nm": 0.45, "colour_CIELAB": {"L*": 75, "a*": 3, "b*": 9, "C*": 10}, "sunlight_absorbed_by_an_opaque_piece_percent": 43, "daylight_through_a_10_nm_film_percent": 42, "width_of_hyperbolic_range_eV": 0.0, "absorption_of_a_small_sphere_in_water_um2_per_um3": {"400 to 700 nm": 28, "700 to 1350 nm": 7.2}, "mean_interband_ε2_from_800_to_2500_nm": 33}, "structure": {"cell": {"a": 18.066, "b": 4.349, "c": 5.654, "beta": 101.7}, "sites": [["Sr", "2a", 0, 0, 0], ["Sr", "4i", 0.1581, 0, 0.5647], ["Ni", "4i", 0.222, 0, 0.0762], ["Sn", "2d", 0, 0.5, 0.5], ["Sn", "4i", 0.3478, 0, 0.941]], "relaxed_in": "r²SCAN", "starting_structure": "a calculated one from the Alexandria database"}, "ground_state": {"method": "r²SCAN", "program": "dft", "energy_above_hull_meV_per_atom": 82, "magnetic_order": "none"}, "notes_on_the_results": {"notes": ["The free electrons' plasma energy is 3.04 eV (3.8 along b, 3.0 at 23° from a and 2.0 at 11° from c). The plasmon is given for light polarised in the direction in which the crystal conducts best. That polarisation's ε₁ first rises through zero at 3.35 eV, but with an ε₂ of 5.4 that is too damped to count as a plasmon. The lowest zero that is sharp, or has little loss, is the plasmon at 11.69 eV.", "For light polarised in the direction in which the crystal conducts best, the ε₂ of the transitions between bands is already over 1 at 0.3 eV, the lowest energy that is looked at, so no onset is given. A clear window, in which it stays under 1 just above the plasmon, is looked for only where the plasmon lies under 5 eV.", "At 633 nm, depending on the polarisation, the reflectance runs from 54 to 57%, a contrast of 3 points.", "The absorption of a small sphere of it in water has no strong, clear peak between 0.5 and 5 eV, but rises to 77 μm² per μm³ by 5 eV. The sphere's plasmon needs ε₁ near −3.5 and a small ε₂.", "From 2.54 eV to 4.42 eV, ε₁ is negative for one polarisation and positive for another, and that is the widest of several such stretches. But to count as hyperbolic it has to be larger in size than ε₂ in both, and no such range is 0.05 eV wide. Within that stretch it comes nearest at 3.66 eV, where ε is −1.5 + 7.2i nearly perpendicular to the ab plane and 1.2 + 5.9i along b."]}, "run_times": {"this_property": ["r²SCAN single point with independent-particle optics (8 atoms, 280 k-points, 140-point k-mesh for the optics, 140 bands, k·p interpolation between the k-points): 2.4 min on 4 vCPUs (AMD EPYC)."]}}